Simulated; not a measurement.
{"formula": "Y2NiZn7", "space_group": "P-4m2", "property": "Bader charges", "method": {"name": "r²SCAN, with Bader's analysis of the density", "program": "our DFT code", "known_error": "In our tests on over 100 crystals, our DFT code's and VASP's mean charges of an element differed by 0.01 e in the median, and by about 0.3 e at most, in perchlorates, where our DFT code's match a calculation with all the electrons."}, "notes": ["Sites are numbered by element in the order of the structure's list, and are given only where an element's atoms differ by 0.05 e or more.", "A Bader charge is not an oxidation state: in a salt it's usually smaller, and in an alloy it also counts how the atoms share the space.", "Our own script averages the atoms' charges, and gives any maximum of the density on a bond between two like atoms of a non-metal or metalloid to those atoms.", "Electrons between the atoms, as in an electride, count as an atom's unless the density has a maximum there."], "values": {"mean_charges_e": {"Y": 1.72, "Ni": -0.57, "Zn": -0.41}, "charges_of_unlike_sites_e": {"Zn1": -0.22, "Zn2": -0.24, "Zn3": -0.27, "Zn4": -0.58, "Zn5": -0.49}, "mean_basin_volumes_Å3": {"Y": 16.4, "Ni": 16.9, "Zn": 17.5}}, "structure": {"cell": {"a": 4.047, "c": 10.498}, "sites": [["Y", "2g", 0, 0.5, 0.2429], ["Ni", "1a", 0, 0, 0], ["Zn", "1b", 0.5, 0.5, 0], ["Zn", "1c", 0.5, 0.5, 0.5], ["Zn", "1d", 0, 0, 0.5], ["Zn", "2g", 0, 0.5, 0.6392], ["Zn", "2g", 0, 0.5, 0.8705]], "relaxed_in": "r²SCAN", "starting_structure": "a calculated one from the Alexandria database"}, "ground_state": {"method": "r²SCAN", "program": "our DFT code", "energy_above_hull_meV_per_atom": 65, "magnetic_order": "none"}, "run_times": {"this_property": ["Our DFT code, r²SCAN single point with Bader charges (10 atoms, 486 k-points): 39 s on 4 vCPUs (AMD EPYC)."]}}